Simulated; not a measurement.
{"formula": "Ba2Mg4Sn3Bi", "space_group": "P-4m2", "property": "electric field gradients and quadrupole couplings", "method": {"name": "r²SCAN", "program": "dft", "known_error": "In our tests on 74 crystals, 83 quadrupole couplings of various elements lay typically 10% from the measured ones, and within 25% four times in five, though small ones can be far off."}, "notes": ["The gradients are for atoms at rest. Vzz is the tensor's principal value of largest size. A coupling is the size of eQVzz/h, for the isotope's tabulated quadrupole moment Q (Stone, IAEA, INDC(NDS)-0833, 2021, and for Bi arXiv:2503.19488). A site's number counts its element's sites in the structure's order. The gradients are calculated with harder PAW data than usual, which can change the gradients at elements other than Bi by about a tenth.", "Spin–orbit coupling is left out, which can move the gradients at and beside Sn and Bi. In our tests it moved some heavy elements' by next to nothing, and Bi's in Bi₂Se₃ by over half."], "values": {"sites": {"Ba": {"Vzz_1e21_V_per_m2": 3.7, "asymmetry": 0.52, "isotope": "137Ba", "quadrupole_coupling_size_MHz": 21.1, "highest_NQR_line_MHz": 11.0}, "Mg1": {"Vzz_1e21_V_per_m2": -0.1, "asymmetry": 0.0, "isotope": "25Mg", "quadrupole_coupling_size_MHz": 0.489, "highest_NQR_line_MHz": 0.147}, "Mg2": {"Vzz_1e21_V_per_m2": -0.13, "asymmetry": 0.0, "isotope": "25Mg", "quadrupole_coupling_size_MHz": 0.646, "highest_NQR_line_MHz": 0.194}, "Mg3": {"Vzz_1e21_V_per_m2": -1.27, "asymmetry": 0.59, "isotope": "25Mg", "quadrupole_coupling_size_MHz": 6.11, "highest_NQR_line_MHz": 1.73}, "Sn1": {"Vzz_1e21_V_per_m2": -26.6, "asymmetry": 0.0}, "Sn2": {"Vzz_1e21_V_per_m2": 0.9, "asymmetry": 0.25}, "Bi": {"Vzz_1e21_V_per_m2": -53.3, "asymmetry": 0.0, "Vzz_axis": "along c", "isotope": "209Bi", "quadrupole_coupling_size_MHz": 544, "highest_NQR_line_MHz": 90.7}}}, "structure": {"cell": {"a": 5.005, "c": 11.958}, "sites": [["Ba", "2g", 0, 0.5, 0.25], ["Mg", "1a", 0, 0, 0], ["Mg", "1b", 0.5, 0.5, 0], ["Mg", "2g", 0, 0.5, 0.6331], ["Sn", "1c", 0.5, 0.5, 0.5], ["Sn", "2g", 0, 0.5, 0.8669], ["Bi", "1d", 0, 0, 0.5]], "relaxed_in": "r²SCAN", "starting_structure": "a calculated one from the Alexandria database"}, "ground_state": {"method": "r²SCAN", "program": "dft", "energy_above_hull_meV_per_atom": 48, "magnetic_order": "none"}, "notes_on_the_results": {"notes": ["By Löwdin's projections, Bi's p orbital along the axis of Vzz holds 1.50 electrons, and the two across it 1.21 each on average. These counts move charge from anions to cations, so they compare only between sites with like neighbours, and to about 0.03 electron. In our tests such counts followed large changes of a gradient, but not always those of about 10%.", "At Ba, Mg1, Mg2, Mg3, Sn1 and Sn2, a coarser mesh of k-points may change the gradient by up to a quarter, or by 0.04 × 10²¹ V/m² where it is small."]}, "run_times": {"this_property": ["r²SCAN single point with electric field gradients, 2 runs (10 atoms, 800 eV cutoff): 39 s (648 k-points) and 69 s (1,280 k-points) on 16 vCPUs (AMD EPYC).", "r²SCAN single point (10 atoms, 294 k-points): 38 s on 4 vCPUs (AMD EPYC).", "Together these used 31 vCPU-minutes."]}}